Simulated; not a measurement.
{"formula": "Zr3Ir2Pd", "space_group": "Cmmm", "property": "Mössbauer parameters", "of": {"nucleus": "193Ir"}, "method": {"name": "r²SCAN", "program": "dft", "known_error": "These runs use's own PAW data, which differ from the ground state's."}, "notes": ["Spin–orbit coupling is left out, which can move the gradients at and beside Ir. In our tests it moved some heavy elements' by next to nothing, and Bi's in Bi₂Se₃ by over half."], "values": {"sites": {"Ir": {"isomer_shift_mm_per_s": 1.62, "quadrupole_splitting_mm_per_s": -0.73, "Vzz_1e21_V_per_m2": -4.72, "asymmetry": 0.14, "Vzz_axis": "along c (towards a neighbouring Ir)"}}}, "structure": {"cell": {"a": 4.839, "b": 14.412, "c": 3.1}, "sites": [["Zr", "2a", 0, 0, 0], ["Zr", "4i", 0, 0.332, 0], ["Ir", "4j", 0, 0.168, 0.5], ["Pd", "2c", 0.5, 0, 0.5]], "relaxed_in": "r²SCAN", "starting_structure": "a calculated one from the Alexandria database"}, "ground_state": {"method": "r²SCAN", "program": "dft", "energy_above_hull_meV_per_atom": 94, "magnetic_order": "none"}, "notes_on_the_results": {"notes": ["The parameters are for atoms at rest. Velocities are for the γ ray of 73 keV. The splitting has the sign of eQVzz, for the ground level's tabulated quadrupole moment Q of +751 mb (Stone, IAEA, INDC(NDS)-0833, 2021).", "By Löwdin's projections in the DFT code, Ir's d orbitals hold 8.00 electrons, and dxy + dx²−y² − (dxz + dyz)/2 − dz² is +0.06, with z along the axis of Vzz. These counts move charge from anions to cations, so they compare only between sites with like neighbours, and to about 0.03 electron. A positive imbalance makes Vzz more positive, but uneven p orbitals, which aren't counted, often outweigh it.", "The isomer shift is against Ir metal, from the density at the nucleus by a straight line that is fitted to the measured shifts of 7 sites. So few sites make the known error itself unsure, and five of them are complex ions, which we calculated in salts of our own choice."]}, "run_times": {"this_property": ["r²SCAN single point with electric field gradients (6 atoms, 3,456 k-points): 2.0 min on 4 vCPUs (Intel Xeon).", "r²SCAN single point with electric field gradients on a coarser k-mesh as a check (6 atoms, 1,800 k-points): 81 s on 4 vCPUs (Intel Xeon).", "r²SCAN single point (6 atoms, 800 k-points): 39 s on 4 vCPUs (Intel Xeon).", "Together these used 16 vCPU-minutes."]}}